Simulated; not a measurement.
{"formula": "Fe2RuPt8", "space_group": "C2/m", "property": "electric field gradients and quadrupole couplings", "method": {"name": "r²SCAN", "program": "dft", "known_error": "These runs use the DFT code's usual PAW data, as the ground state did."}, "notes": ["The gradients are for atoms at rest. Vzz is the tensor's principal value of largest size. A coupling is the size of eQVzz/h, for the isotope's tabulated quadrupole moment Q (Stone, IAEA, INDC(NDS)-0833, 2021). A site's number counts its element's sites in the structure's order.", "Spin–orbit coupling is left out, which can move the gradients at and beside Pt. In our tests it moved some heavy elements' by next to nothing, and Bi's in Bi₂Se₃ by over half.", "The gradients are those of the magnetic state, whose order, uneven filling of the orbitals or slight distortion can give a site a gradient or an asymmetry that the structure's symmetry forbids. Where it makes a site's atoms differ, the largest is given. An NQR line leaves out the hyperfine field of that order, which would split it.", "The remaining notes are on the crystal's structure and ground state.", "r²SCAN puts the magnetic metals Cr, Fe and Co too low in energy beside many of their compounds, so one that has been made can seem unstable, most of all where that element is among its competing phases.", "The magnetic orders were compared without spin–orbit coupling, which is strong on Ru, and can change which is lowest.", "r²SCAN can give a metal moments that are too large, or that the real one lacks, and can choose the wrong order."], "caution": "Some of these results are doubtful; see the notes after them.", "values": {"sites": {"Fe": {"Vzz_1e21_V_per_m2": -0.77, "asymmetry": 0.56}, "Ru": {"Vzz_1e21_V_per_m2": 2.27, "asymmetry": 0.2, "isotope": "101Ru", "quadrupole_coupling_size_MHz": 25.3, "highest_NQR_line_MHz": 7.52}, "Pt1": {"Vzz_1e21_V_per_m2": 5.18, "asymmetry": 0.03, "Vzz_axis": "at 54° to its shortest bond (to Fe)"}, "Pt2": {"Vzz_1e21_V_per_m2": -1.02, "asymmetry": 0.22, "Vzz_axis": "at 37° to its shortest bond (to Fe)"}, "Pt3": {"Vzz_1e21_V_per_m2": -5.3, "asymmetry": 0.98}, "Pt4": {"Vzz_1e21_V_per_m2": -2.64, "asymmetry": 0.5, "Vzz_axis": "at 17° to its shortest bond (to Fe)"}}}, "structure": {"cell": {"a": 13.998, "b": 3.918, "c": 6.177, "beta": 105.88}, "sites": [["Fe", "4i", 0.2769, 0, 0.3561], ["Ru", "2a", 0, 0, 0], ["Pt", "4i", 0.1001, 0, 0.4554], ["Pt", "4i", 0.1814, 0, 0.9155], ["Pt", "4i", 0.3582, 0, 0.8042], ["Pt", "4i", 0.4541, 0, 0.2709]], "relaxed_in": "r²SCAN", "starting_structure": "a calculated one from the Alexandria database"}, "ground_state": {"method": "r²SCAN", "program": "dft", "energy_above_hull_meV_per_atom": 68, "magnetic_order": "ferromagnetic"}, "notes_on_the_results": {"notes": ["At Pt2, a coarser mesh of k-points changes the gradient by 9%.", "By Löwdin's projections in the DFT code, Pt1's d orbitals hold 9.01 electrons, and dxy + dx²−y² − (dxz + dyz)/2 − dz² is −0.06, with z along the axis of Vzz; Pt3's d orbitals hold 9.01 electrons, and dxy + dx²−y² − (dxz + dyz)/2 − dz² is +0.01, with z along the axis of Vzz; Pt4's d orbitals hold 8.98 electrons, and dxy + dx²−y² − (dxz + dyz)/2 − dz² is −0.04, with z along the axis of Vzz. These counts move charge from anions to cations, so they compare only between sites with like neighbours, and to about 0.03 electron. A positive imbalance makes Vzz more positive, but uneven p orbitals, which aren't counted, often outweigh it.", "The gradient at Pt1, Pt2, Pt3 and Pt4 is what is left of large parts that cancel.", "At Fe and Ru, a coarser mesh of k-points may change the gradient by up to a quarter, or by 0.04 × 10²¹ V/m² where it is small.", "We haven't compared a gradient at Pt1, Pt2, Pt3 and Pt4 with measurement, so the known error doesn't cover it.", "Where the asymmetry is near 1, Vzz's sign and axis say little."]}, "run_times": {"this_property": ["r²SCAN single point with electric field gradients (11 atoms, 1,280 k-points, spin-polarised): 3.8 min on 16 vCPUs (Intel Xeon).", "r²SCAN single point with electric field gradients on a coarser k-mesh as a check (11 atoms, 600 k-points, spin-polarised): 2.8 min on 16 vCPUs (Intel Xeon).", "r²SCAN single point (11 atoms, 640 k-points, spin-polarised): 2.6 min on 16 vCPUs (Intel Xeon).", "Together these used 2.5 vCPU-hours."]}}